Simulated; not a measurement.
{"formula": "TlGdSiSe4", "space_group": "P2_1", "property": "refractive index and optical absorption", "method": {"name": "r²SCAN+rVV10 by independent particles, moved to HSE06's gap, without excitons, local fields, phonons or spin–orbit coupling", "program": "dft", "known_error": "We have no test on magnets, and in our tests on 54 other crystals with direct gaps over 1.2 eV, it missed the refractive index measured below the gap by 3% on average."}, "notes": ["In a magnet one shift for all transitions is crude, and those within an ion's own shell, which colour many such crystals, are missing. If p, d or f levels of Tl form a band edge, spin–orbit coupling mixes them, which can brighten a weak or forbidden transition, though not one that parity forbids. r²SCAN+rVV10 misplaces the f levels of Gd, so the transitions from or to them are unreliable.", "The onsets share the error of HSE06's gap. In our tests on 56 compounds of Tl, Pb or Bi, HSE06 without spin–orbit coupling missed the measured gap by 0.5 eV on average, and was usually too wide.", "Coordinates of k are in the reciprocal axes of the conventional cell.", "The remaining notes are on the crystal's structure and ground state.", "The gap in r²SCAN+rVV10 is typically 20 to 30% too narrow, by our tests.", "With spin–orbit coupling a gap in r²SCAN+rVV10 is usually too narrow, so it needn't be nearer the real one than the gap without.", "r²SCAN+rVV10 can choose the wrong magnetic order, or give one to a crystal that really has none."], "caution": "Some of these results are doubtful; see the notes after them.", "structure": {"cell": {"a": 6.65, "b": 6.907, "c": 8.778, "beta": 108.32}, "sites": [["Tl", "2a", 0.2524, 0, 0.065], ["Gd", "2a", 0.2334, 0.9959, 0.5537], ["Si", "2a", 0.2153, 0.4606, 0.3182], ["Se", "2a", 0.0125, 0.732, 0.2863], ["Se", "2a", 0.0325, 0.7215, 0.7305], ["Se", "2a", 0.4107, 0.4581, 0.1509], ["Se", "2a", 0.4215, 0.4078, 0.5758]], "relaxed_in": "r²SCAN+rVV10", "starting_structure": "a guess, made by putting other elements into another crystal's structure, and relaxing or resizing it with learned potentials"}, "values": {"refractive_index_at_long_wavelengths": 2.6, "electronic_permittivity": 6.78, "refractive_index_at_589_nm": 2.8, "refractive_index_at_589_nm_by_polarisation": {"at 48° from a": 2.78, "along b": 2.8, "at 29° from c": 2.82}, "birefringence_at_long_wavelengths": 0.044, "birefringence_at_589_nm": 0.048, "abbe_number": 9.8, "onset_of_direct_absorption_at_1_per_μm_eV": 2.93, "onset_above_band_gap_eV": 0.16, "onset_of_direct_absorption_at_10_per_μm_eV": 3.41, "direct_absorption_at_589_nm_per_μm": 0, "efficiency_of_an_ideal_solar_cell_0.5_μm_thick_by_direct_absorption_percent": 5.3}, "ground_state": {"method": "r²SCAN+rVV10", "program": "dft", "energy_above_hull_meV_per_atom": 0, "magnetic_order": "antiferromagnetic", "kind_of_order_is_decided_in_this_method": false}, "notes_on_the_results": {"notes": ["Every transition is moved up by 0.45 eV, which makes the least direct gap 2.83 eV, as in HSE06. The band gap in HSE06 is 2.77 eV, and without phonons nothing is absorbed between the two.", "The transition across r²SCAN+rVV10's least direct gap, at a point near k = (0.06, 0.02, −0.39), is weak: its Kane energy 2|p|²/m is 0.07 eV, as a mean over polarisations. The first transition at that point whose mean Kane energy is 1 eV or more lies 1.08 eV higher.", "The polarisations' onsets lie close together: their spread, from where one reaches 1 per μm to where all do, is 0.07 eV.", "Up to 10 eV, the mean ε₂, smoothed by 0.1 eV, has a peak of 12 at 5.0 eV.", "Sunlight (AM1.5G) offers 3.3 mA/cm² above the band gap of 2.77 eV, of which a film 500 nm thick on a mirror, with no reflection at its front, absorbs 2.4 by direct transitions. With only the radiative loss of a perfect absorber with that gap, a film's efficiency would be 5.3%.", "Spin–orbit coupling, which is left out, narrows the band gap by an estimated 0.20 eV, and may move the onsets by as much. The Abbe number would be lower, with the edge so near to blue light.", "The remaining notes are on the crystal's structure and ground state.", "The magnetic order is undecided, since the lowest states are too close to rank with confidence.", "The gap depends on the order: in r²SCAN+rVV10 and on the same k-points, another state, with a net moment of 7.0 μB per formula unit, has a gap that is 0.06 eV narrower."]}, "run_times": {"this_property": ["HSE06 single point with band energies (14 atoms, 24 k-points, bands at 9 k-points, spin-polarised): 2.1 min on 16 vCPUs (Intel Xeon).", "PBEsol+U single point (14 atoms, 12 k-points, spin-polarised): 17 s on 4 vCPUs (Intel Xeon).", "HSE06 single point (14 atoms, 24 k-points, spin-polarised): 82 s on 16 vCPUs (Intel Xeon).", "r²SCAN+rVV10 single point with independent-particle optics (14 atoms, 96 k-points, 48-point k-mesh for the optics, 192 bands, k·p interpolation between the k-points, spin-polarised): 3.6 min on 16 vCPUs (Intel Xeon).", "r²SCAN+rVV10 single point with independent-particle optics (14 atoms, 96 k-points, 1 k-point for the optics, 50 empty bands, spin-polarised): 2.1 min on 16 vCPUs (AMD EPYC).", "Together these used 2.5 vCPU-hours."]}}